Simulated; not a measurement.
{"formula": "BiNi4O8", "space_group": "R-3", "property": "magnetic moments under pressure", "method": {"name": "r²SCAN+U (U = 2.4 eV on Ni), from cells of slightly less and more volume with the shape and atoms relaxed, at 0 K", "program": "dft", "known_error": "In our tests of r²SCAN on three strongly magnetic metals, the net moment's fall with pressure was within 12% of the measured one in two of them, but three times too small in YFe₂, and in 29 crystals whose d ln m/d ln V was 1 or more, another meta-GGA found no magnetic order in half, and typically differed by a factor of two in the rest."}, "notes": ["The values leave out spin–orbit coupling.", "The remaining notes are on the crystal's structure and ground state.", "r²SCAN+U can choose the wrong magnetic order, or give one to a crystal that really has none."], "caution": "The crystal's structure or ground state is in some doubt; see the notes after the results.", "structure": {"cell": {"a": 5.768, "c": 15.442}, "sites": [["Bi", "3a", 0, 0, 0], ["Ni", "3b", 0, 0, 0.5], ["Ni", "9d", 0.5, 0, 0.5], ["O", "6c", 0, 0, 0.2229], ["O", "18f", 0.0121, 0.4834, 0.7601]], "relaxed_in": "r²SCAN+U (U = 2.4 eV on Ni)", "starting_structure": "a calculated one from the Alexandria database"}, "values": {"log_moment_slope_with_log_volume": 0.34, "hydrostatic_bulk_modulus_GPa": 121}, "ground_state": {"method": "r²SCAN+U", "program": "dft", "energy_above_hull_meV_per_atom": 133, "magnetic_order": "antiferromagnetic"}, "notes_on_the_results": {"notes": ["With 2% less and more volume (steps of 0.02 in ln V), and the shape and atoms relaxed, in the same magnetic order, the pressure changes by +2.56 and −2.26 GPa, which is a bulk modulus of 121 GPa. Each 1% of volume changes a by 0.28% and c by 0.44%.", "The integral of the spin density's size, which is 0.45 μB per atom, changes by −0.75% when squeezed and by +0.59% when stretched, so d ln m/d ln V is 0.34.", "The remaining notes are on the crystal's structure and ground state.", "The crystal comes out as a metal with its U, which suits insulators: a U favours moments, and an order of charges or orbitals that would open a gap can be missed."]}, "run_times": {"this_property": ["r²SCAN+U relaxation in a fixed cell, 11 runs (26 atoms, 288 k-points, spin-polarised): from 4.3 min (3 steps) to 8.6 min (5 steps) on 16 vCPUs (AMD EPYC), summing to 67 min."]}}